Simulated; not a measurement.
{"formula": "Ge4SeS3", "space_group": "P-1", "property": "a dopant's or impurity's charge states, levels and formation energy", "of": {"defect": "Be on Ge's site", "site": ["Ge", "2i", 0.3783, 0.2491, 0.8775]}, "series": ["Guests on Ge's site in Ge4SeS3 (P-1)", "Be on Ge's site in different crystals"], "results": {"r²SCAN+rVV10": {"method": {"name": "r²SCAN+rVV10 supercell at one k-point, searched from several starting structures in PBEsol, corrected for its size, and set against HSE06's band edges, with the energies of the states that are stable or nearly so from a larger supercell of 144 atoms at four k-points", "program": "VASP 6.6.1 for the supercells and the alignment of the band edges, and our DFT code for the host's permittivities, gap in HSE06 and competing phases, with our own scripts for the search, the relaxations and the size correction", "known_error": "As it's run here, against 16 measured levels of s and p elements on a site (12 in Si or Ge), this method was 0.09 eV off on average, or 7% of the gap (34% at worst), where guessing mid-gap is 31% off. That passed our mark. It gave no value for 2 more. The tests of the method as it's run here weren't blind: the calculation, and our rules for which values count, were refined after results on those cases had been seen, though nothing was fitted to them. Formation energies were checked only for 8 interstitial 3d metals in Si, and were 0.43 eV (16%) from measured ones on average, and mostly too low.", "formation_energies": "They are VASP's, all raised by 0.01 eV, which is our DFT code's difference from it on single points at a charge of 0, each with its own elements. That is because VASP's PAW files here are lighter."}, "values": {"host_band_gap_in_HSE06_eV": 1.62, "stable_charges": [0, -2], "further_charges_may_be_stable": true, "transition_levels": [{"charges": "0/-2", "above_valence_band_eV": 1.5, "below_conduction_band_eV": 0.11}], "formation_energy_with_fermi_level_at_valence_band_top_eV": {"0": 0.95, "-2": 3.95}, "formation_energy_with_fermi_level_in_mid_gap_eV": 0.95, "growth_for_these_energies": {"favours_the_defect": "most", "chemical_potentials_from_elements_at_0_K_eV": {"Be": -1.87, "Ge": 0.0}, "in_equilibrium_with": ["the phases into which the crystal would decompose, in its place", "elemental Ge", "solid GeS₂ from the Materials Project", "solid BeS from the Materials Project"]}}, "bader_charges": {"method": "Bader's partition of r²SCAN+rVV10's density in our DFT code, on VASP's structures and spins, in units of e. They are usually much smaller than formal charges.", "by_the_cell's_charge": {"0": {"guest": 1.67, "atom_that_it_replaces": 0.86, "nearest_neighbours": [{"element": "S", "count": 3, "mean_charge": -1.14, "in_the_perfect_crystal": -0.86}]}, "−2": {"guest": 1.6, "atom_that_it_replaces": 0.86, "nearest_neighbours": [{"element": "Ge", "count": 1, "mean_charge": 0.09, "in_the_perfect_crystal": 0.81}, {"element": "S", "count": 3, "mean_charge": -1.1, "in_the_perfect_crystal": -0.86}]}}}, "second_code": {"method": "Our DFT code repeated the stable states in r²SCAN+rVV10 as single points on VASP's structures and spins, with its own PAW files and its own energies of the elements. It then searched each for a lower electronic state, with the spin free and the atoms held. The structures, the band edges, any change in a larger supercell and any hydrogen-like estimate are taken from the first calculation, so those aren't checked.", "formation_energy_from_the_elements_in_mid_gap": {"VASP_eV": -0.94, "dft_eV": -0.93, "difference_as_percent": 1.0}, "search_by_charge": {"0": "It found no state more than 0.05 eV lower.", "−2": "It found no state more than 0.05 eV lower."}}}, "HSE06": {"method": {"name": "HSE06 supercell at one k-point, with the atoms relaxed from where r²SCAN+rVV10 left them after a search in PBEsol, and corrected for its size, with r²SCAN+rVV10's changes of energy in a larger supercell of 144 atoms at four k-points", "program": "Our DFT code, after the semilocal runs in VASP 6.6.1, with our own scripts for the search, the relaxations and the size correction", "known_error": "As it's run here, against 18 measured levels of s and p elements on a site (13 in Si or Ge), this method was 0.08 eV off on average, or 9% of the gap (36% at worst), and mostly too high, where guessing mid-gap is 32% off. That passed our mark. The tests of the method as it's run here weren't blind: the calculation, and our rules for which values count, were refined after results on those cases had been seen, though nothing was fitted to them."}, "values": {"host_band_gap_eV": 1.64, "stable_charges": null, "transition_levels": [{"charges": "0/-2", "above_valence_band_eV": null, "below_conduction_band_eV": null}]}, "second_code": {"method": "For a random sample, VASP repeated this study in HSE06 with its own PAW files, from the same structures of r²SCAN's, which it relaxed. It shares the host's gap, the step from the supercell's k-point to the valence-band top, the permittivity and r²SCAN's changes in a larger supercell. It tried only the spins that r²SCAN had, and made no search for a lower state.", "formation_energy_from_the_elements_in_mid_gap": {"dft_eV": -1.0, "VASP_eV": -1.02, "difference_as_percent": -2.1}, "result": "Neither code has a settled deep level."}}, "DD-RSH-CAM": {"method": {"name": "DD-RSH-CAM supercell at one k-point, with the atoms relaxed from where r²SCAN+rVV10 left them after a search in PBEsol, and corrected for its size, with r²SCAN+rVV10's changes of energy in a larger supercell of 144 atoms at four k-points", "program": "Our DFT code, after the semilocal runs in VASP 6.6.1, with our own scripts for the search, the relaxations and the size correction", "known_error": "As it's run here, against 16 measured levels of s and p elements on a site (13 in Si or Ge), this method was 0.10 eV off on average, or 10% of the gap (42% at worst), and mostly too high, where guessing mid-gap is 31% off. That passed our mark. It gave no value for 2 more. The tests of the method as it's run here weren't blind: the calculation, and our rules for which values count, were refined after results on those cases had been seen, though nothing was fitted to them."}, "values": {"host_band_gap_eV": 1.57, "stable_charges": null, "transition_levels": [{"charges": "0/-2", "above_valence_band_eV": null, "below_conduction_band_eV": null}]}, "second_code": {"method": "For a random sample, VASP repeated this study in DD-RSH-CAM with its own PAW files, from the same structures of r²SCAN's, which it relaxed. It shares the host's gap, the step from the supercell's k-point to the valence-band top, the permittivity and r²SCAN's changes in a larger supercell. It tried only the spins that r²SCAN had, and made no search for a lower state.", "result": "Neither code has a settled deep level."}}}, "agreement": "This defect has settled charges or levels only in r²SCAN+rVV10, so no other functional confirms them.", "formation_energy_from_the_elements_in_mid_gap": {"about": "The guest comes from its element at 0 K, and any atom that it replaces returns to its own, so no compound limits their chemical potentials. The Fermi level is in the middle of HSE06's gap, and each method has its own lowest charge there. The elements have r²SCAN's structures and magnetic orders in each method, but for weak moments and moves worth under 0.05 eV, and any change that r²SCAN found in a larger supercell is added in each. Unless it's noted otherwise, the r²SCAN and rev-vdW-DF2 values are VASP's, shifted by our DFT code's difference from it on single points in r²SCAN. The HSE06 value comes from the same code and supercells as its levels, with no dispersion forces. The rev-vdW-DF2 value comes from single points in VASP on r²SCAN's structures and spins, at each charge within 0.5 eV of the lowest in r²SCAN. HSE06's and rev-vdW-DF2's formation energies haven't been checked against measurements.", "r²SCAN+rVV10": {"program": "VASP, shifted towards our DFT code", "charge": 0, "energy_eV": -0.93}, "HSE06": {"program": "our DFT code", "charge": 0, "energy_eV": -1.0, "by_charge_with_fermi_level_at_valence_band_top_eV": {"0": -1.0}}, "rev-vdW-DF2": {"program": "VASP, shifted towards our DFT code", "charge": 0, "energy_eV": -0.64}, "agreement": {"on_the_sign": "they agree", "spread_eV": 0.36, "spread_as_percent_of_the_mean_size": 42}}, "explaining_quantities": {"about": "These are for the first supercell, and the charges that came out stable, except those whose energy is only an estimate. Each functional relaxes from the last one's structure, and stops once it's predicted to gain under 8 meV more (16 in r²SCAN, after its first step), so distances may be a few hundredths of an Å off its own minimum, or still the last one's. One k-point can split bonds that should be equal, by as much as 6% for a soft centre in a narrow gap, and so a splitting of that size doesn't show a real distortion. A guest's move off its site may be false too. Orbitals are Kohn–Sham ones at the supercell's one k-point, which misses the band edges, and count from that functional's own valence-band top with no correction for the cell's charge, so they aren't transition levels. The nearest atoms needn't all be bonded.", "host_band_edges_on_r²SCAN+rVV10's_structure_with_the_mean_potentials_aligned": {"r²SCAN+rVV10": {"valence_band_top_eV": 0.0, "conduction_band_bottom_eV": 1.24}, "HSE06": {"valence_band_top_eV": -0.19, "conduction_band_bottom_eV": 1.43}}, "host_static_permittivity_in_r²SCAN_principal_values": [16.8, 17.2, 20.9], "r²SCAN+rVV10": {"moments_and_shares": "within VASP's atomic spheres", "nearest_atoms_of_the_replaced_atom_Å": {"S": [2.44, 2.44, 2.45]}, "by_charge": {"0": {"nearest_atoms_Å": {"S": [2.02, 2.04, 2.04]}, "guest_off_its_site_Å": 0.96, "largest_move_of_a_host_atom_Å": 0.11, "the_cell's_moment_μB": 0, "highest_filled_orbital": {"eV": -0.24, "percent_on_the_guest": 0}, "lowest_empty_orbital": {"eV": 1.36, "percent_on_the_guest": 1}}, "-2": {"nearest_atoms_Å": {"S": [2.11, 2.11, 2.18], "Ge": [2.43]}, "guest_off_its_site_Å": 0.47, "largest_move_of_a_host_atom_Å": 1.42, "the_cell's_moment_μB": 0, "highest_filled_orbital": {"eV": 0.44, "percent_on_the_guest": 9}, "lowest_empty_orbital": {"eV": 1.37, "percent_on_the_guest": 1}}}}, "HSE06": {"moments_and_shares": "Hirshfeld's and Voronoi's, in our DFT code", "nearest_atoms_of_the_replaced_atom_Å": {"S": [2.43, 2.44, 2.44]}, "by_charge": {"0": {"is_settled": false, "nearest_atoms_Å": {"S": [2.01, 2.04, 2.04]}, "guest_off_its_site_Å": 0.96, "largest_move_of_a_host_atom_Å": 0.1, "the_cell's_moment_μB": 0, "highest_filled_orbital": {"eV": -0.25, "percent_on_the_guest": 0}, "lowest_empty_orbital": {"eV": 1.75, "percent_on_the_guest": 1}}, "-2": {"is_settled": false, "nearest_atoms_Å": {"S": [2.11, 2.12, 2.18], "Ge": [2.41]}, "guest_off_its_site_Å": 0.44, "largest_move_of_a_host_atom_Å": 1.43, "the_cell's_moment_μB": 0, "highest_filled_orbital": {"eV": 0.46, "percent_on_the_guest": 12}, "lowest_empty_orbital": {"eV": 1.77, "percent_on_the_guest": 1}}}}, "DD-RSH-CAM": {"moments_and_shares": "Hirshfeld's and Voronoi's, in our DFT code", "nearest_atoms_of_the_replaced_atom_Å": {"S": [2.44, 2.44, 2.45]}, "by_charge": {"0": {"is_settled": false, "nearest_atoms_Å": {"S": [2.01, 2.04, 2.04]}, "guest_off_its_site_Å": 0.96, "largest_move_of_a_host_atom_Å": 0.11, "the_cell's_moment_μB": 0, "highest_filled_orbital": {"eV": -0.25, "percent_on_the_guest": 0}, "lowest_empty_orbital": {"eV": 1.7, "percent_on_the_guest": 1}}, "-2": {"is_settled": false, "nearest_atoms_Å": {"S": [2.11, 2.11, 2.18], "Ge": [2.43]}, "guest_off_its_site_Å": 0.45, "largest_move_of_a_host_atom_Å": 1.42, "the_cell's_moment_μB": 0, "highest_filled_orbital": {"eV": 0.45, "percent_on_the_guest": 12}, "lowest_empty_orbital": {"eV": 1.73, "percent_on_the_guest": 1}}}}}, "structure": {"host": {"relaxed_in": "r²SCAN+rVV10", "relaxed_by": "our DFT code", "cell": {"a": 5.773, "b": 5.773, "c": 11.269, "alpha": 101.96, "beta": 101.63, "gamma": 101.46}, "sites": [["Ge", "2i", 0.1141, 0.2519, 0.1172], ["Ge", "2i", 0.2436, 0.6238, 0.6297], ["Ge", "2i", 0.2426, 0.8629, 0.371], ["Ge", "2i", 0.3783, 0.2491, 0.8775], ["Se", "2i", 0.299, 0.2985, 0.3499], ["S", "2i", 0.1939, 0.2135, 0.657], ["S", "2i", 0.2077, 0.6946, 0.1495], ["S", "2i", 0.2966, 0.8087, 0.8512]], "starting_structure": "an ordered model of a disordered alloy, made by putting other elements into a structure from the Materials Project or the Crystallography Open Database and relaxing it with the learned potential PET-OMat"}, "defect_in_r²SCAN+rVV10": {"supercell_vectors_Å": [[2.353, -11.303, 0.0], [-11.546, -0.059, -0.001], [-3.515, 2.827, -10.665]], "the_16_nearest_atoms_from_the_guest_by_charge_Å": {"0": [["S", -0.99, 0.78, -1.57], ["S", 1.84, 0.75, 0.45], ["S", -0.32, -1.97, 0.46], ["Ge", 2.47, 0.44, -1.92], ["Ge", 0.07, -2.54, -1.91], ["Ge", -2.69, -2.42, 0.8], ["Se", 2.58, -2.1, -1.7], ["Ge", 1.82, 3.18, 0.8], ["S", 0.85, -0.74, 3.67], ["Ge", -1.12, 3.19, -1.87], ["Ge", -3.36, 0.4, -1.9], ["S", -1.51, 3.58, 0.5], ["S", -3.82, 0.75, 0.47], ["Ge", 3.07, -2.45, 0.81], ["Ge", -2.51, -0.31, 3.31], ["Se", 1.38, 3.57, -1.68]], "-2": [["S", -0.74, 0.57, -1.89], ["S", 2.04, 0.54, 0.11], ["S", -0.11, -2.17, 0.11], ["Ge", -1.7, -0.13, 1.74], ["Ge", 0.22, -2.67, -2.24], ["Ge", 2.69, 0.22, -2.22], ["S", 0.98, -0.97, 3.32], ["S", -3.55, 0.55, 0.14], ["Ge", 2.1, 2.94, 0.44], ["Ge", -2.44, -2.69, 0.64], ["S", -1.31, 3.45, 0.11], ["Ge", 0.11, 2.28, 2.93], ["Ge", -3.07, 0.15, -2.26], ["Ge", -0.9, 2.96, -2.26], ["Se", 2.76, -2.31, -2.04], ["S", -2.21, 1.84, 3.1]]}}}, "notes": {"on all the methods": ["Charges from +2 to −2 were calculated, in a supercell of 64 atoms whose images lie 11.5 Å apart. There, at one mean-value k-point, away from Γ, VASP relaxed 87 defect structures with PBEsol, and then, with r²SCAN+rVV10, the best at each charge that the defect held. A relaxation stops, often at its first step in the second functional, once it is predicted to gain under 4 meV more in the first or 8 meV in the second (16 after its first step), and that gain is counted. One that runs out of steps may have up to 50 meV left. The size correction (after Kumagai and Oba) uses a static permittivity of 17 to 21 by axis. Of the structures in PBEsol, 24 began from random distortions on the reported site, at charges of 0 and −2, and nine of these came to no usable end. Where PBEsol left other forms near the best there, the lowest few were relaxed in r²SCAN+rVV10 too. Last, two in PBEsol began from the best structure of a nearby charge. That stage, with its finds carried to nearby charges, lowered the first supercell's own state by 0.13 eV at −2. Each of three sites of Ge had its own search through the charges. The numbers here are for the site Ge4, on which the defect costs least in r²SCAN+rVV10, to within 0.1 eV, in mid-gap. Of the four sites that Ge has, only three were calculated.", "The levels on the other sites are only for information, and are from r²SCAN+rVV10's energies in the first supercell, counted from HSE06's valence-band top. On Ge3 it costs 0.03 eV more in mid-gap, and has no level in the gap. On Ge1 it costs 0.16 eV more in mid-gap, and has (0/−2) unsettled at 1.59 eV. So a lower state on another site may have been missed.", "An electron that might trap itself beside it wasn't sought.", "Only the nearest neighbours are listed, so longer bonds may be left out.", "An element's sites are numbered in the order in which the structure lists them.", "Every value leaves out spin–orbit coupling, which in r²SCAN+rVV10 hardly changes the host's gap.", "The host was relaxed with its symmetry kept. On a coarser k-mesh that both codes took, VASP's gap with the supercell's PAW files differs from our DFT code's in HSE06 by +0.005 eV (+0.3%), and in DD-RSH-CAM by +0.045 eV (+2.9%). The conduction-band bottom is set by our DFT code's gap, so depths below it from VASP's cells would change by as much against VASP's own.", "DD-RSH-CAM's share of exact exchange comes from the electronic permittivity in r²SCAN, and wasn't made self-consistent. Fitted to the screening in the random-phase approximation on r²SCAN's bands, its inverse range is 1.26 Å⁻¹.", "The search can still miss a lower structure. In 91 settled defects of a random sample, twelve further random starting structures at each charge that they held lowered the least energy at some Fermi level by over 0.1 eV in 11, in r²SCAN's first supercell. The median of those falls was 0.4 eV (17% of the gap), and the largest 1.9 eV. Counting unstable charges too, 27 of 424 states fell by over 0.1 eV. This record's values include no such further random structures.", "At a charge of −2, the stage with random starts replaced the search's earlier state, for a gain of under 0.5 eV. That earlier state didn't go on to any larger supercell or hybrid, where it could be the lower. ", "To scale any error here, 0.1 eV is 6.2% of this crystal's gap in HSE06. The tests and other runs of ours that the methods' notes cite mostly used earlier builds of the programs."], "on r²SCAN+rVV10": ["Aligned by the mean electrostatic potential, HSE06's valence-band top lies 0.19 eV below r²SCAN+rVV10's, and its conduction-band bottom 0.19 eV above r²SCAN+rVV10's, whose gap is 1.24 eV with the supercell's settings. Unless it is said below, a deep level stays put while those edges move, so its depth changes by that edge's shift.", "With r²SCAN+rVV10, VASP also relaxed the states that are stable or nearly so in a larger supercell, of 144 atoms whose images lie 15.3 Å apart, and corrected them likewise. That changed their energies by +0.01 eV at 0 and −0.04 eV at −2. In that cell they and the perfect crystal were last relaxed with four k-points in place of one, which by itself changed their energies by up to 0.02 eV. The results include those changes, while the structures are the first cell's. Any other charge takes the change of the nearest one that was repeated. Counting from the valence-band top, the first cell alone gave (0/−2) unsettled at 1.53 eV.", "The level (0/−2) is where those two charges cross, but the charge −1 may be stable between them, since its hole might trap itself in so polar a crystal, and no distortion that would trap it was calculated. The charge of 0 may not be stable at all, since the state at a charge of −1 may lie lower.", "At a charge of 0, it has 3 S at 2.02 to 2.04 Å, where Ge had 3 S at 2.44 Å, and lies 1.0 Å off the site. At a charge of −2, it has 3 S at 2.11 to 2.18 Å and 1 Ge at 2.43 Å, where Ge had 3 S at 2.44 Å, and lies 0.5 Å off the site, and one Ge atom has moved 1.4 Å towards the defect's site.", "These energies put the crystal 27 meV per atom above its competing phases of other formulas, which is within the functional's error, so it is taken as level with them, which narrows the chemical potentials' range or fixes them.", "These further numbers aren't settled. With a calculated band mass of 1.1 free-electron masses, a hydrogen-like model would bind the hole at a charge of −1 by roughly 0.17 eV.", "With the Fermi level at the valence-band top, the formation energy is 2.56 eV at a charge of +2. By these runs that charge is never stable, and in a larger cell the defect may not keep it.", "The level (0/−2) lies inside r²SCAN's own conduction band, and would leave the gap if it moved with that edge to HSE06's. The level (0/−2) lies so near the conduction-band bottom that the charge −2 may not be stable.", "The chemical potentials rest on energies at 0 K in r²SCAN+rVV10, by our DFT code, of the elements, the host and any competing phases, each relaxed within its symmetry and searched for lower magnetic states in small cells. Those phases were picked from lists of known and predicted crystals by earlier calculations and learned potentials' estimates, so one may have been missed. Unmeasured cells that seem to be only the host with a little of the guest weren't counted."], "on HSE06": ["Our DFT code then relaxed the perfect cell and three of the defect's structures in HSE06, on the same lattice but without dispersion forces. The perfect cell's atoms moved by up to 0.02 Å, which gained 0.02 eV, and the defect's structures were given the same moves beforehand. The valence-band top and the gap of 1.64 eV are HSE06's by our DFT code for the crystal's own cell, whose atoms were relaxed likewise, but on a k-mesh and with its symmetry kept. That widened the gap by 0.02 eV.", "At each structure's end our DFT code searched for a lower electronic state, with the net spin free. The atoms were held in that search, so it can miss a state that is lower only once they have moved. For the states that count it found none more than 0.03 eV lower.", "With r²SCAN+rVV10, VASP also relaxed the states that are stable or nearly so in a larger supercell, of 144 atoms whose images lie 15.3 Å apart, and corrected them likewise. That changed their energies by +0.01 eV at 0 and −0.04 eV at −2. In that cell they and the perfect crystal were last relaxed with four k-points in place of one, which by itself changed their energies by up to 0.02 eV. HSE06 wasn't run in that cell, and its energies at those charges are given the same changes. Any other charge takes the change of the nearest one that was repeated.", "As the Fermi level rises through the gap, the defect's charge seems to go from 0 to −2. (0/−2) isn't settled: at a charge of −1, its hole might trap itself in so polar a crystal, and no distortion that would trap it was calculated. Whatever that state's energy, the charges 0 and −2 cross 1.60 eV above the valence-band top and 0.04 eV below the conduction-band bottom. The charge of 0 may not be stable at all, since the state at a charge of −1 may lie lower. No positive state was found to be stable in the gap.", "Counting from the valence-band top, the study from r²SCAN+rVV10's energies, in HSE06's gap of 1.62 eV on r²SCAN's structure, has (0/−2) unsettled at 1.50 eV.", "At a charge of 0, it has 3 S at 2.01 to 2.04 Å, where Ge had 3 S at 2.43 Å, and lies 1.0 Å off the site. At a charge of −2, it has 3 S at 2.11 to 2.18 Å and 1 Ge at 2.41 Å, where Ge had 3 S at 2.43 Å, and lies 0.4 Å off the site, and one Ge atom has moved 1.4 Å towards the defect's site.", "The defect's own relaxation in HSE06 gained 0.02 eV at +2, 0.01 eV at 0 and 0.03 eV at −2."], "on DD-RSH-CAM": ["Our DFT code then relaxed the perfect cell and three of the defect's structures in DD-RSH-CAM, on the same lattice but without dispersion forces. The perfect cell's atoms moved by up to 0.01 Å, which gained 0.01 eV, and the defect's structures were given the same moves beforehand. The valence-band top and the gap of 1.57 eV are DD-RSH-CAM's by our DFT code for the crystal's own cell, whose atoms were relaxed likewise, but on a k-mesh and with its symmetry kept. That widened the gap by 0.01 eV. DD-RSH-CAM's share of exact exchange falls from 100% at short range to 9% at long range, which is the inverse of the crystal's electronic permittivity, and is half way between at 0.4 Å.", "At each structure's end our DFT code searched for a lower electronic state, with the net spin free. The atoms were held in that search, so it can miss a state that is lower only once they have moved. For the states that count it found none more than 0.03 eV lower.", "With r²SCAN+rVV10, VASP also relaxed the states that are stable or nearly so in a larger supercell, of 144 atoms whose images lie 15.3 Å apart, and corrected them likewise. That changed their energies by +0.01 eV at 0 and −0.04 eV at −2. In that cell they and the perfect crystal were last relaxed with four k-points in place of one, which by itself changed their energies by up to 0.02 eV. DD-RSH-CAM wasn't run in that cell, and its energies at those charges are given the same changes. Any other charge takes the change of the nearest one that was repeated.", "As the Fermi level rises through the gap, the defect's charge seems to go from 0 to −2. (0/−2) isn't settled: at a charge of −1, its hole might trap itself in so polar a crystal, and no distortion that would trap it was calculated. Whatever that state's energy, the charges 0 and −2 cross 1.57 eV above the valence-band top and 0.00 eV below the conduction-band bottom. The charge of 0 may not be stable at all, since the state at a charge of −1 may lie lower. No positive state was found to be stable in the gap.", "Counting from the valence-band top, the study from r²SCAN+rVV10's energies, in HSE06's gap of 1.6 eV, has (0/−2) unsettled at 1.50 eV.", "At a charge of 0, it has 3 S at 2.03 Å, where Ge had 3 S at 2.44 Å, and lies 1.0 Å off the site. At a charge of −2, it has 3 S at 2.11 to 2.18 Å and 1 Ge at 2.43 Å, where Ge had 3 S at 2.44 Å, and lies 0.4 Å off the site, and one Ge atom has moved 1.4 Å towards the defect's site.", "The defect's own relaxation in DD-RSH-CAM gained 0.02 eV at +2, 0.01 eV at 0 and 0.02 eV at −2."]}, "run_times": ["HSE06 single point, with a search for lower states, in our DFT code (64 atoms): 176 s on 8 vCPUs (AMD EPYC).", "HSE06 relaxation, with a search for lower states, in our DFT code, 4 runs (64 atoms): 109 to 259 s each on 8 vCPUs (AMD EPYC).", "HSE06 band edges of the host in our DFT code, 2 runs (16 atoms): 18 to 26 s each on 16 vCPUs (AMD EPYC).", "HSE06 relaxation of the host's own cell in our DFT code (16 atoms): 64 s on 8 vCPUs (Intel Xeon).", "DD-RSH-CAM single point, with a search for lower states, in our DFT code (64 atoms): 337 s on 8 vCPUs (AMD EPYC).", "DD-RSH-CAM relaxation, with a search for lower states, in our DFT code, 4 runs (64 atoms): 144 to 803 s each on 8 vCPUs (AMD EPYC, Intel Xeon).", "DD-RSH-CAM band edges of the host in our DFT code, 2 runs (16 atoms): 22 to 32 s each on 16 vCPUs (AMD EPYC).", "DD-RSH-CAM relaxation of the host's own cell in our DFT code (16 atoms): 215 s on 8 vCPUs (Intel Xeon).", "HSE06 single point of a reference in our DFT code, 2 runs (2 atoms): 12 to 16 s each on 8 vCPUs (AMD EPYC).", "r²SCAN+rVV10 single point, with a search for lower states, in our DFT code, 3 runs (64 atoms): 53 to 96 s each on 8 vCPUs (AMD EPYC, Intel Xeon).", "r²SCAN+rVV10 single point of a reference in our DFT code, 2 runs (2 atoms): 3 to 4 s each on 8 vCPUs (AMD EPYC)."]}